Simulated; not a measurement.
{"formula": "Sc2SbTe", "space_group": "R3m", "property": "optical response and colour of a metal", "method": {"name": "r²SCAN+rVV10", "program": "dft", "known_error": "In our tests on 21 metals, its reflectance near 633 nm missed the measured one by 4 percentage points in the median, but by 19 to 28 in copper, TiN and AuAl₂, and in an earlier test by 38 in VN."}, "notes": ["The spectrum is that of independent particles, without local fields or spin–orbit coupling. The free electrons' damping isn't calculated, but taken as 0.1 eV. The transitions between bands are smeared by 0.1 eV, and their lifetimes, which would smooth peaks and dips, are left out.", "A reflectance is a flat surface's at normal incidence, and the colour is that of its mirror reflection in daylight. They and ε are means over polarisations. The film is free-standing and has that mean ε, and the sunlight is AM1.5G. The sphere is far smaller than the wavelength, and a value for a range is a mean over photon energy. The dip is the lowest clear local minimum from 390 to 750 nm, and its place is only rough.", "The lowest plasmon is taken as the first energy at which ε₁ rises through zero with an ε₂ under 2, or under 5 if that zero is sharp. The strongest peak of energy loss can lie far higher. Over 8 eV ε₁ often grazes zero, so the plasmon can be many eV wide, and another zero could have counted. Its energy hasn't been tested against measurement."], "caution": "The crystal's structure or ground state is in some doubt; see the notes after the results.", "values": {"unscreened_plasma_energy_of_free_electrons_eV": 2.82, "least_unscreened_plasma_energy_over_polarisations_eV": 1.78, "polarisation_of_plasmon_and_onset": "across c", "lowest_plasmon_eV": 16.1, "interband_onset_eV": 0.55, "reflectance_percent": {"450 nm": 38, "550 nm": 42, "633 nm": 39, "650 nm": 38}, "permittivity_at_633_nm": {"ε1": 10, "ε2": 11}, "dip_in_reflectance": {"wavelength_nm": 410, "reflectance_percent": 36}, "interband_ε2": {"0.5 eV": 0.54, "0.75 eV": 8.9, "1 eV": 20, "1.25 eV": 12, "1.5 eV": 9.2, "2 eV": 11, "3 eV": 9.8, "5 eV": 8.5}, "colour_CIELAB": {"L*": 70, "a*": -4, "b*": 3, "C*": 5}, "sunlight_absorbed_by_an_opaque_piece_percent": 60, "daylight_through_a_10_nm_film_percent": 32, "width_of_hyperbolic_range_eV": 0.23, "absorption_of_a_small_sphere_in_water_um2_per_um3": {"400 to 700 nm": 13, "700 to 1350 nm": 6.4}, "mean_interband_ε2_from_800_to_2500_nm": 11}, "structure": {"cell": {"a": 4.067, "c": 21.313}, "sites": [["Sc", "3a", 0, 0, 0], ["Sc", "3a", 0, 0, 0.1775], ["Sb", "3a", 0, 0, 0.5866], ["Te", "3a", 0, 0, 0.7569]], "relaxed_in": "r²SCAN+rVV10", "starting_structure": "a calculated one from the Alexandria database"}, "ground_state": {"method": "r²SCAN+rVV10", "program": "dft", "energy_above_hull_meV_per_atom": 92, "magnetic_order": "none"}, "notes_on_the_results": {"notes": ["The free electrons' plasma energy is 2.82 eV (3.2 across c and 1.8 along c). The plasmon is given for light polarised across c, where the crystal conducts best. That polarisation's ε₁ first rises through zero at 0.68 eV, but with an ε₂ of 7.7 that is too damped to count as a plasmon. The lowest zero that is sharp, or has little loss, is the plasmon at 16.10 eV.", "Up to 8 eV, the mean ε₂ of the transitions between bands has local peaks of 20 at 1.0 eV, 14 at 2.3 eV and 12 at 3.7 eV. For light polarised across c, the ε₂ of the transitions between bands first reaches 1 at 0.55 eV. A clear window, in which it stays under 1 just above the plasmon, is looked for only where the plasmon lies under 5 eV.", "At 633 nm, depending on the polarisation, it reflects 36% across c and 43% along c, a contrast of 7 points.", "Between 0.5 and 5 eV, a small sphere of it in water absorbs with its most prominent peak at 0.64 eV, where its cross-section for each volume is 6.6 μm² per μm³ and ε is −3.1 + 7.1i for the polarisation that absorbs most. By 5 eV that cross-section has risen further, to 54. The sphere's plasmon needs ε₁ near −3.5 and a small ε₂.", "From 0.37 eV to 0.60 eV the crystal is hyperbolic: ε₁ is negative for one polarisation and positive for another, and in both larger in size than ε₂. The loss matters least at 0.42 eV, where ε is −37 + 13i across c and 12 + 4.1i along c. Its lower end is set by the positive ε₁, and just beyond it ε is 5.2 + 6.3i along c. Its upper end is set by the negative ε₁, and just beyond it ε is −5.8 + 6.8i across c.", "The remaining notes are on the crystal's structure and ground state.", "The crystal lies 92 meV per atom above another structure of this formula, one built by analogy with a form of Sc₂CTe, in space group P6_3/mmc."]}, "run_times": {"this_property": ["r²SCAN+rVV10 single point with independent-particle optics (4 atoms, 578 k-points, 289-point k-mesh for the optics, 66 bands, k·p interpolation between the k-points): 30 s on 4 vCPUs (AMD EPYC)."]}}